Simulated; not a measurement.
{"formula": "LaHoPdTe3", "space_group": "P2_1/m", "property": "Bader charges", "method": {"name": "r²SCAN+rVV10, with Bader's analysis of the density", "program": "our DFT code", "known_error": "In our tests on ten compounds of lanthanides with 4f in the core, our DFT code's charge on the lanthanide was 0.03 to 0.08 e higher than VASP's, and no other element's differed by more."}, "notes": ["Sites are numbered by element in the order of the structure's list, and are given only where an element's atoms differ by 0.05 e or more.", "A Bader charge is not an oxidation state: in a salt it's usually smaller, and in an alloy it also counts how the atoms share the space.", "Our own script averages the atoms' charges, and gives any maximum of the density on a bond between two like atoms of a non-metal or metalloid to those atoms.", "Electrons between the atoms, as in an electride, count as an atom's unless the density has a maximum there.", "The values leave out spin–orbit coupling.", "The remaining notes are on the crystal's structure and ground state.", "Ho is calculated as trivalent, with its 4f electrons held in the core, so their moment and levels are left out. Its PAW file is pslibrary's, regenerated with an added f projector that was set by agreement with VASP.", "The ground state's values with spin–orbit coupling are our DFT code's without it, plus the changes that VASP finds in r²SCAN, since our DFT code can't add it with our PAW files that hold 4f electrons in the core."], "caution": "The crystal's structure or ground state is in some doubt; see the notes after the results.", "structure": {"cell": {"a": 8.183, "b": 4.273, "c": 10.154, "beta": 102.97}, "sites": [["La", "2e", 0.2057, 0.25, 0.2941], ["Ho", "2e", 0.6856, 0.25, 0.1753], ["Pd", "2e", 0.0827, 0.25, 0.5943], ["Te", "2e", 0.0695, 0.25, 0.8585], ["Te", "2e", 0.5871, 0.25, 0.8566], ["Te", "2e", 0.7258, 0.25, 0.4691]], "relaxed_in": "r²SCAN+rVV10", "starting_structure": "a calculated one from the Alexandria database"}, "values": {"mean_charges_e": {"La": 1.67, "Ho": 1.73, "Pd": -0.41, "Te": -1.0}, "charges_of_unlike_sites_e": {"Te1": -0.98, "Te2": -1.22, "Te3": -0.79}, "mean_basin_volumes_Å3": {"La": 23.2, "Ho": 16.7, "Pd": 20.8, "Te": 37.4}}, "ground_state": {"method": "r²SCAN+rVV10", "program": "our DFT code", "energy_above_hull_meV_per_atom": 0, "magnetic_order_without_4f_moments": "none"}, "notes_on_the_results": {"notes": ["The remaining notes are on the crystal's structure and ground state.", "The ground state's bands, in r²SCAN+rVV10, touch or overlap only slightly, and that functional can close a real gap."]}, "run_times": {"this_property": ["Our DFT code, r²SCAN+rVV10 single point with Bader charges (12 atoms, 240 k-points): 47 s on 16 vCPUs (Intel Xeon)."]}}